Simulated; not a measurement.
{"material": "amorphous SiO₂/largely crystalline HfO₂ with an oxide layer of 75% Ba and 25% Ca", "family": "dipole layers between amorphous silica and largely crystalline hafnia", "design": {"dopant": "Ca", "codopant": "Ba", "share": 75}, "added_cations_1e14_per_cm2": {"Ba": 5.44, "Ca": 1.81}, "method": "Learned potentials made this structure. NEP89 quenched the two films, and PET-MAD relaxed them, and then, with every mass set to 25 u, melted the middle of the stack at 5000 K, held it at 3200 K for 4.5 ps, cooled it to 1400 K in 9 ps and then to 100 K, and relaxed it. r²SCAN at 500 eV (PAW, Γ point, dipole correction) then relaxed it for up to 12 steps, towards 0.12 eV/Å. Atoms tagged 0 stayed where the potentials put them, and those tagged 2 moved as one body. The undoped stacks' and crystalline oxides' values were calculated beforehand in the DFT code, with the same PAW files. A threshold shift is the vacuum step of a blank, which is the same stack with a layer of HfO₂, less this stack's.", "check_against_measurements": "This method missed its check: for six elements, differences between mean shifts were 0.32 V off, where 0.25 was allowed and predicting no change gives 0.44. That supports a large change's direction, and not its size. The other quantities are unchecked. No measured shift was compared for Ba. No measured shift was compared for Ca.", "limits": "There is no silicon channel, gate metal or fixed charge, and the layer was put at the interface by hand. The potentials have no explicit long-range electrostatics. PET-MAD's energies favour large dipoles more than r²SCAN's do, so it probably exaggerates differences between layers. The slab's free faces can set its gap. The melt's height is fixed by an assumed volume for each oxide, which the added thickness mostly repeats.", "note": "This is one small glass. Its step scatters from glass to glass by 0.6 to 1.2 V, depending on the layer, so only the mean of many is a prediction. A state's shares are as the DFT code divides it among the atoms, and another division would give other shares.", "zero_of_the_shifts": "The blank only adds HfO₂ to HfO₂, which should shift nothing, yet its vacuum step lies 0.26 ± 0.05 V from that of the stack with no layer, for an unknown cause. So the zero of these shifts is unsure by about that much, and those from the blank were mostly more negative than the measured ones.", "threshold_shift_of_all_cells_V": {"mean": -1.33, "standard_error": 0.085, "cells": 128, "mean_from_the_stack_with_no_layer": -1.065}, "r2SCAN": {"vacuum_step_hafnia_less_silica_eV": 0.366, "slab_gap_eV": 3.655, "highest_filled_state_shares": {"O": 0.92, "Si": 0.0, "Hf": 0.04, "Ba": 0.03, "Ca": 0.01}, "lowest_empty_state_shares": {"O": 0.73, "Si": 0.24, "Hf": 0.0, "Ba": 0.02, "Ca": 0.0}, "threshold_shift_V": -1.748, "largest_force_left_eV_per_angstrom": 0.094, "dopants": {"Ba": {"effective_coordination_number": 5.5, "oxygen_bond_angstrom": 2.706, "share_of_its_oxygens_on_Si": 0.61, "share_of_its_oxygens_on_Hf": 0.43}, "Ca": {"effective_coordination_number": 3.96, "oxygen_bond_angstrom": 2.245, "share_of_its_oxygens_on_Si": 0.44, "share_of_its_oxygens_on_Hf": 0.56}}, "Si_O_Si_bridges": 43, "oxygens_on_one_Si": 10, "O_O_bonds": 0}, "structure_from_the_learned_potentials": {"cell_angstrom": [10.5, 10.5, 30.0], "elements": "O O O O O O O O Si O Si O O O Si O Si O O Si O Si O O Si Si Si O O O Si O O O Si O Si O O O Si O O O O O O O O Si Si Si Si O Si O O O O Si O O Si O Si O Si O O O Si Si Hf O O Hf Hf O O O O Hf O O O O O Hf O Hf O O O O Hf O O Hf O Hf O Hf O O O O O O Hf O O O O Hf Hf Hf O Hf O O Hf O O O Hf O Hf O O O Hf Hf O O Hf O Hf O O O Hf O Hf O O Ba Ca Ba O O Ba O O Ba Ba O O Ca Ba O", "tags": "0010101011011011001010000001111001010101011010001010001011110011101010112121222212122121111211212112121222112222121121221121221221221121111212111111111111111111", "positions_angstrom": [[5.346, 7.885, 5.69], [6.791, 5.822, 6.091], [6.729, 8.488, 9.574], [0.037, 2.566, 6.906], [6.249, 2.921, 14.564], [3.437, 4.273, 8.325], [9.048, 4.628, 14.058], [1.665, 0.792, 5.938], [3.68, 9.087, 11.517], [6.172, 0.534, 10.248], [1.586, 2.216, 6.7], [7.597, 4.701, 10.349], [9.846, 10.499, 12.458], [2.336, 8.826, 7.436], [7.199, 10.054, 9.463], [1.829, 3.506, 10.217], [7.77, 0.373, 6.539], [4.191, 5.452, 6.066], [10.233, 2.207, 13.982], [1.474, 7.513, 7.913], [4.586, 8.907, 12.81], [8.383, 5.905, 6.36], [7.542, 0.557, 8.134], [5.347, 9.317, 7.886], [9.937, 8.491, 6.15], [5.214, 8.133, 9.001], [2.143, 9.734, 6.075], [10.42, 3.752, 11.958], [7.946, 1.704, 12.832], [4.21, 8.229, 10.222], [9.125, 9.198, 11.693], [5.153, 6.782, 8.086], [8.458, 3.424, 8.225], [5.427, 2.144, 12.111], [2.932, 2.97, 9.14], [3.707, 0.172, 11.146], [5.375, 6.476, 6.488], [6.128, 6.226, 15.047], [8.534, 5.994, 7.985], [2.217, 8.462, 11.81], [9.028, 3.075, 6.727], [6.055, 0.358, 13.89], [10.137, 4.766, 9.597], [8.937, 9.77, 6.24], [1.236, 5.942, 11.448], [9.098, 7.178, 5.613], [3.725, 9.862, 5.634], [1.899, 6.135, 7.133], [8.598, 10.014, 10.301], [8.52, 4.809, 9.096], [5.073, 7.242, 15.724], [2.922, 4.879, 6.894], [5.168, 9.394, 6.258], [10.449, 7.977, 7.604], [4.857, 9.802, 14.183], [0.84, 8.941, 5.371], [5.461, 7.424, 17.306], [8.059, 8.439, 12.535], [10.265, 8.177, 11.117], [9.218, 0.976, 13.631], [6.382, 10.398, 5.825], [2.355, 1.893, 8.086], [1.204, 7.499, 10.99], [4.218, 2.329, 9.838], [6.402, 1.859, 13.411], [8.192, 1.866, 6.03], [4.867, 1.285, 10.868], [2.261, 3.598, 6.102], [1.698, 7.373, 9.467], [8.988, 4.465, 5.876], [0.708, 4.554, 10.801], [10.401, 3.864, 13.661], [3.897, 2.257, 24.204], [0.727, 0.492, 17.156], [2.608, 4.01, 24.574], [5.565, 7.65, 19.26], [1.232, 4.008, 23.104], [0.11, 9.259, 22.808], [7.889, 5.752, 22.613], [7.884, 9.254, 22.613], [5.946, 0.471, 17.122], [3.894, 9.257, 24.205], [3.494, 7.068, 15.56], [5.363, 5.758, 22.806], [5.048, 7.507, 24.625], [6.697, 3.954, 21.0], [2.636, 9.257, 22.621], [5.458, 3.791, 19.158], [10.347, 3.986, 16.985], [10.498, 4.003, 18.917], [4.836, 3.787, 17.307], [7.854, 7.506, 24.566], [9.504, 2.08, 18.769], [6.894, 2.339, 18.936], [1.231, 7.51, 23.106], [9.185, 7.467, 20.517], [2.603, 0.507, 24.576], [2.709, 9.036, 20.427], [1.422, 7.496, 21.026], [3.9, 5.757, 24.202], [9.518, 9.396, 18.843], [6.483, 4.008, 23.099], [1.827, 0.473, 20.743], [10.294, 7.51, 24.629], [5.05, 4.007, 24.626], [2.606, 7.51, 24.577], [4.421, 9.519, 19.51], [1.381, 4.024, 21.012], [9.142, 9.257, 24.197], [2.64, 5.761, 22.62], [0.112, 2.259, 22.808], [5.358, 9.259, 22.809], [1.523, 2.485, 18.932], [9.144, 2.258, 24.198], [5.79, 0.487, 19.024], [0.35, 0.474, 19.061], [5.046, 0.508, 24.628], [2.71, 2.443, 20.465], [7.852, 0.51, 24.562], [10.293, 0.508, 24.626], [10.436, 7.459, 18.753], [4.38, 1.873, 19.55], [7.855, 4.01, 24.575], [6.414, 5.677, 19.082], [6.476, 0.509, 23.096], [7.886, 2.266, 22.614], [8.29, 9.297, 20.522], [0.115, 5.76, 22.813], [10.297, 4.006, 24.628], [9.416, 0.521, 20.784], [1.229, 0.508, 23.104], [9.144, 5.756, 24.2], [9.16, 5.71, 18.724], [1.331, 5.744, 18.847], [6.478, 7.509, 23.096], [6.687, 7.496, 20.987], [2.45, 5.753, 20.524], [3.82, 7.181, 20.142], [1.549, 8.976, 18.853], [2.638, 2.255, 22.622], [7.995, 5.708, 20.442], [5.36, 2.259, 22.808], [8.214, 2.209, 20.489], [9.2, 3.99, 20.566], [3.8, 4.27, 20.214], [2.349, 4.931, 16.312], [9.894, 1.939, 16.372], [1.713, 9.083, 15.887], [6.816, 0.507, 20.919], [8.907, 0.312, 15.017], [8.976, 2.111, 10.495], [1.311, 4.298, 14.196], [5.552, 8.715, 15.141], [7.275, 6.033, 12.697], [7.696, 4.778, 16.382], [10.216, 7.618, 16.866], [3.628, 0.091, 14.802], [4.798, 1.898, 15.997], [7.858, 9.061, 16.458], [6.944, 9.178, 18.988]]}, "structure_after_r2SCAN": {"cell_angstrom": [10.5, 10.5, 30.0], "elements": "O O O O O O O O Si O Si O O O Si O Si O O Si O Si O O Si Si Si O O O Si O O O Si O Si O O O Si O O O O O O O O Si Si Si Si O Si O O O O Si O O Si O Si O Si O O O Si Si Hf O O Hf Hf O O O O Hf O O O O O Hf O Hf O O O O Hf O O Hf O Hf O Hf O O O O O O Hf O O O O Hf Hf Hf O Hf O O Hf O O O Hf O Hf O O O Hf Hf O O Hf O Hf O O O Hf O Hf O O Ba Ca Ba O O Ba O O Ba Ba O O Ca Ba O", "tags": "0010101011011011001010000001111001010101011010001010001011110011101010112121222212122121111211212112121222112222121121221121221221221121111212111111111111111111", "positions_angstrom": [[5.346, 7.885, 5.69], [6.791, 5.822, 6.091], [6.723, 8.495, 9.564], [0.037, 2.566, 6.906], [6.13, 2.295, 14.889], [3.437, 4.273, 8.325], [8.832, 4.314, 13.909], [1.665, 0.792, 5.938], [3.623, 8.896, 11.559], [6.088, 0.517, 10.199], [1.586, 2.216, 6.7], [7.503, 4.731, 10.291], [9.854, 10.275, 12.496], [2.336, 8.826, 7.436], [7.187, 10.065, 9.462], [1.824, 3.525, 10.187], [7.77, 0.373, 6.539], [4.191, 5.452, 6.066], [10.07, 1.932, 14.07], [1.474, 7.513, 7.913], [4.472, 8.448, 12.832], [8.383, 5.905, 6.36], [7.542, 0.557, 8.134], [5.347, 9.317, 7.886], [9.937, 8.491, 6.15], [5.214, 8.133, 9.001], [2.143, 9.734, 6.075], [10.439, 3.506, 11.984], [7.785, 1.218, 13.04], [4.177, 8.169, 10.192], [9.074, 9.11, 11.622], [5.153, 6.782, 8.086], [8.458, 3.424, 8.225], [5.428, 1.89, 12.265], [2.932, 2.97, 9.14], [3.719, 0.002, 11.302], [5.375, 6.476, 6.488], [6.03, 5.513, 15.006], [8.534, 5.994, 7.985], [2.12, 8.357, 11.768], [9.028, 3.075, 6.727], [5.792, -0.132, 13.965], [10.065, 4.728, 9.692], [8.937, 9.77, 6.24], [1.119, 5.855, 11.496], [9.098, 7.178, 5.613], [3.725, 9.862, 5.634], [1.899, 6.135, 7.133], [8.559, 10.074, 10.323], [8.52, 4.809, 9.096], [5.145, 6.572, 15.828], [2.922, 4.879, 6.894], [5.168, 9.394, 6.258], [10.449, 7.977, 7.604], [4.76, 9.161, 14.311], [0.84, 8.941, 5.371], [5.804, 6.675, 17.331], [7.973, 8.328, 12.4], [10.174, 8.086, 10.97], [9.169, 0.608, 13.728], [6.382, 10.398, 5.825], [2.355, 1.893, 8.086], [1.108, 7.389, 10.959], [4.121, 2.26, 9.979], [6.259, 1.373, 13.631], [8.192, 1.866, 6.03], [4.797, 1.165, 10.962], [2.261, 3.598, 6.102], [1.675, 7.264, 9.454], [8.988, 4.465, 5.876], [0.652, 4.429, 10.865], [10.25, 3.585, 13.702], [3.805, 1.324, 24.371], [0.5, -0.455, 17.315], [2.516, 3.077, 24.741], [5.524, 6.749, 19.349], [1.139, 3.076, 23.271], [0.017, 8.326, 22.974], [7.797, 4.819, 22.78], [7.792, 8.321, 22.78], [5.836, -0.408, 17.305], [3.802, 8.324, 24.371], [3.555, 6.435, 15.904], [5.27, 4.825, 22.973], [4.956, 6.574, 24.792], [6.602, 3.041, 21.161], [2.543, 8.324, 22.788], [5.34, 2.888, 19.333], [10.372, 3.198, 17.181], [10.432, 3.114, 19.142], [4.58, 2.948, 17.544], [7.761, 6.573, 24.732], [9.405, 1.217, 18.924], [6.776, 1.437, 19.106], [1.139, 6.577, 23.272], [9.074, 6.55, 20.702], [2.511, -0.426, 24.742], [2.62, 8.098, 20.558], [1.364, 6.569, 21.185], [3.807, 4.824, 24.369], [9.448, 8.478, 19.056], [6.39, 3.076, 23.266], [1.734, -0.472, 20.897], [10.202, 6.577, 24.796], [4.958, 3.075, 24.793], [2.513, 6.577, 24.744], [4.352, 8.577, 19.67], [1.274, 3.107, 21.143], [9.05, 8.324, 24.363], [2.547, 4.828, 22.787], [0.02, 1.327, 22.975], [5.266, 8.326, 22.976], [1.424, 1.529, 19.101], [9.052, 1.325, 24.364], [5.678, -0.418, 19.22], [0.239, -0.408, 19.248], [4.953, -0.424, 24.795], [2.61, 1.511, 20.645], [7.76, -0.423, 24.728], [10.2, -0.425, 24.792], [10.329, 6.546, 18.951], [4.262, 0.945, 19.713], [7.763, 3.078, 24.741], [6.31, 4.763, 19.217], [6.383, -0.424, 23.263], [7.794, 1.333, 22.78], [8.198, 8.4, 20.71], [0.022, 4.827, 22.98], [10.204, 3.074, 24.794], [9.321, -0.361, 20.94], [1.137, -0.424, 23.27], [9.052, 4.823, 24.366], [9.071, 4.787, 18.927], [1.25, 4.853, 19.035], [6.386, 6.576, 23.262], [6.553, 6.576, 21.114], [2.402, 4.831, 20.695], [3.718, 6.223, 20.092], [1.472, 8.051, 18.982], [2.545, 1.322, 22.789], [7.88, 4.789, 20.618], [5.267, 1.326, 22.975], [8.101, 1.324, 20.657], [9.108, 3.084, 20.766], [3.73, 3.314, 20.476], [2.297, 4.235, 16.499], [9.931, 1.204, 16.543], [1.613, 8.196, 16.105], [6.717, -0.4, 21.093], [8.919, -0.187, 15.061], [8.366, 2.3, 10.828], [1.08, 4.113, 14.342], [5.597, 8.021, 15.096], [7.104, 5.996, 12.759], [7.761, 4.302, 16.471], [10.046, 6.692, 17.059], [3.512, -0.714, 15.064], [4.726, 1.107, 16.245], [7.901, 8.523, 16.697], [6.882, 8.316, 19.165]]}, "run_times": ["melt and quench of 2 cells with the learned potential PET-MAD, 64 runs (160 atoms): 2,040 to 4,809 s each on 4 vCPUs (AMD EPYC, Intel Xeon).", "r²SCAN relaxation, 128 runs (160 atoms): 93 to 1,182 s each on 16 vCPUs (AMD EPYC, Intel Xeon).", "HSE06 single point, 4 runs (160 atoms): 399 to 710 s each on 16 vCPUs (AMD EPYC, Intel Xeon)."]}